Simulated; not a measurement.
{"formula": "Zn4Te3Se", "space_group": "P-43m", "property": "barrier to an ion's migration", "of": {"ion": "Zn", "charge": 2, "mechanism": "vacancy", "path": "the easiest"}, "method": {"name": "HSE06 in a supercell, on paths from nudged elastic bands in the learned potential PET-MAD", "program": "The DFT code, with UPET 0.3.1 and ASE 3.30 for the paths", "known_error": "In our tests on 21 barriers of charged defects in insulators, nearly all of them vacancies, HSE06 missed the measured one by 0.16 eV on average and was too low in 17, where r²SCAN missed by 0.13 eV."}, "notes": ["The barrier is the least energy, above the lowest form of one isolated vacancy, at which the hops that were found join into an endless path. The energy to make the vacancy, its binding to other defects, and zero-point motion are left out.", "The potential's own values and the size corrections come from structures that the learned potential PET-MAD relaxed and DFT didn't. The potential was trained on r²SCAN, and has no notion of charge.", "Each energy has its own size correction, for the strain between the defect and its periodic copies, which the potential finds in a cell of 256 atoms. By a sum over point charges, the charge's interaction with its copies makes the barrier too high by about 0.5 eV divided by the static permittivity, which wasn't calculated.", "HSE06 samples the supercell's whole zone with one special k-point.", "Fixed settings of the search for hops, unless a run says otherwise: BFGS relaxes the defect's forms to 0.015 eV/Å or for 150 steps, whichever comes first. A band starts with 5 to 9 images between its ends, and has springs of 1 eV/Å² and the improved tangent. FIRE moves it to 0.3 eV/Å or for 25 steps, and then, with its top image climbing and looser limits for the others, to 0.04 eV/Å or for 80 steps. A band that passes a resting place is split there. A top image that hasn't settled is then moved on its own, by BFGS. A hop is given up if its ends relax to other places, if over 0.12 eV/Å is left on its top image, or if an atom jumps over 2.2 Å between images. In a larger cell BFGS relaxes each form and saddle to 0.01 eV/Å or for 110 steps, with a saddle kept from moving along its band. Any band still running 120 minutes into the search is stopped, and so is any relaxation at 180 minutes.", "Fixed settings of DFT's correction of a hop: it takes up to 10 quasi-Newton steps, which start from the potential's force constants and move no atom over 0.2 Å. They end once the next is predicted to change the energy by under 0.02 eV, or 0.06 after the last that is allowed, and that change is added. A saddle whose first forces reach 0.15 eV/Å (rms) is also tested by a step off it, if any step is left. HSE06 takes its own such steps after the semilocal functional's, from that one's geometry and force constants wherever it has settled the cell.", "The values leave out spin–orbit coupling.", "The remaining notes are on the crystal's structure and ground state.", "The gap in r²SCAN+rVV10 is typically 20 to 30% too narrow, by our tests.", "With spin–orbit coupling a gap in r²SCAN+rVV10 is usually too narrow, so it needn't be nearer the real one than the gap without."], "caution": "Some of these results are doubtful; see the notes after them.", "values": {"barrier_eV": 1.15, "path_crosses_the_crystal": "in all three directions", "hops_calculated_in_DFT": [{"between": "two Zn sites", "length_Å": 4.38, "direction": "along ⟨110⟩", "saddle_above_the_lowest_form_eV": 1.03}, {"between": "two Zn sites", "length_Å": 4.07, "direction": "along ⟨110⟩", "saddle_above_the_lowest_form_eV": 1.15}, {"between": "two Zn sites", "length_Å": 4.23, "direction": "along ⟨110⟩", "saddle_above_the_lowest_form_eV": 1.38}], "neighbours_of_the_moving_ion": {"at_the_limiting_saddle": "1 Se at 2.35 Å and 4 Te at 2.92 to 2.96 Å", "nearest_other_atom_there": "Zn at 3.30 Å", "nearest_Se_there_had_they_not_moved": "2.05 Å", "nearest_Se_when_it_is_on_its_lattice_site": "1 at 2.49 Å"}, "size_correction_in_the_barrier_eV": -0.04, "by_the_learned_potential_alone": {"barrier_eV": 1.26, "energies_along_the_limiting_hop_without_size_correction_eV": [0.0, 0.21, 0.64, 1.08, 1.3, 1.14, 0.72, 0.24, 0.01], "limiting_hop_bows_by_Å": 0.7}}, "structure": {"cell": {"a": 5.974}, "sites": [["Zn", "4e", 0.2406, 0.2406, 0.2406], ["Te", "3c", 0, 0.5, 0.5], ["Se", "1a", 0, 0, 0]], "relaxed_in": "r²SCAN+rVV10", "starting_structure": "an ordered model of a disordered alloy, made by putting other elements into a structure from the Materials Project or the Crystallography Open Database and relaxing it with the learned potential PET-OMat"}, "ground_state": {"method": "r²SCAN+rVV10", "program": "dft", "energy_above_hull_meV_per_atom": 18, "magnetic_order": "none"}, "notes_on_the_results": {"notes": ["The supercell has 64 atoms and repeats every 11.9 Å, with the crystal's lattice held. The vacancy is made by removing Zn²⁺, against a uniform background charge, so no polaron goes with it. The lattice is r²SCAN+rVV10's, and HSE06's own could give another barrier. Nothing is added to HSE06 for the dispersion forces that the ground state's method has. The potential has no notion of charge, so its own energies may be those of another charge.", "For comparison, r²SCAN+rVV10 by the DFT code puts the limiting saddle 1.15 eV above the same form of the vacancy, with the same correction for the cell's size, where HSE06 has 1.15. The semilocal functional's forces were already small for the vacancy and the saddle, which it left as the potential had relaxed them.", "On the vacancy as the potential had relaxed it, HSE06 found forces of 0.06 eV/Å (rms), and took 1 step, which moved atoms by up to 0.06 Å. On the saddle as the potential had relaxed it, HSE06 found forces of 0.06 eV/Å (rms), and took 1 step, which moved atoms by up to 0.05 Å.", "In the supercell the potential has 1.30 eV for the saddle that limits its own easiest path, and on the same structures, with no atom moved, a second potential, PET-OMat, has 1.08 eV.", "The search follows a limited number of forms and hops, and can miss a lower path. Of 4 candidate hops, 3 were followed to a saddle."]}, "run_times": {"this_property": ["HSE06 single point, 9 runs: from 10 s (8 atoms, 32 k-points) to 2.6 min (63 atoms, 1 k-point, charged cell) on 16 vCPUs, summing to 15 min.", "The learned potential PET-MAD, relaxations and nudged elastic bands for a vacancy's hops (63 atoms, at least 3 paths, minima and saddles relaxed again with 255 atoms): 2.2 min on 16 vCPUs (Intel Xeon).", "The learned potential PET-MAD, finite-difference Hessian to precondition DFT's steps, 4 runs (63 atoms): 63 to 69 s each on 4 vCPUs (AMD EPYC), summing to 4.3 min.", "r²SCAN+rVV10 single point, 5 runs (63 atoms, 1 k-point, charged cell): 42 to 53 s each on 4 vCPUs (AMD EPYC), summing to 3.9 min.", "Together these used 5.2 vCPU-hours."]}}